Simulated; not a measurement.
{"material": "VPt on CdZnTe₂(001)", "family": "metallic compounds on III–V and II–VI semiconductors", "design": {"semiconductor": "CdZnTe2", "face": "(001)", "contact": "VPt"}, "name": "VPt on CdZnTe₂(001)", "semiconductor": "CdZnTe2", "semiconductor_face": "(001)", "contact": "VPt", "contact_structure": "relaxed from COD 1538690", "contact_space_group": "P4/mmm", "spin": "none, so any magnetic order is left out", "terminating_element": null, "segregated_element": null, "method": "Periodic cells of alternating semiconductor and contact, each with two interfaces and its own orientation of the contact, which takes the strain. The learned potential PET-MAD chose each cell's endings and arrangement. Our DFT code then relaxed all but the semiconductor's middle in r²SCAN (PAW, 480 eV). A barrier joins r²SCAN's Fermi level to the bulk's HSE06 band edges through the electrostatic potential in that middle, with spin–orbit coupling in the valence edge. It and the interface energy are means of the cell's two interfaces. The interface energy is against the bulk semiconductor and the strained contact, whose strain energy is the learned potential's, at the chemical potentials given, which are in the middle of any range that is left free, and against the pure element for any added atoms. That with no reservoir has each cell at the potentials that favour it least, of those that the two crystals allow with the difference between the two mixed elements held as given. A relaxation has settled once its forces are under 0.12 eV/Å and the next step promises under 0.03 eV, or once they are under 0.35 eV/Å and two steps have gained under 0.03 eV.", "check_against_measurements": {"summary": "This method failed its comparison with measurements on such contacts. Against 47 published barriers of cleanly laid contacts on III–V crystals, nearly all pure metals and two on an antimony-covered face, it was 0.30 eV off (root mean square), and 0.19 eV too low on average. The difference between two contacts on one crystal was 0.22 eV off, which is worse than the 0.17 eV of predicting none, though the difference between two semiconductors under one metal did beat that. These compounds, the ordered alloys and interface energies are unchecked. So these values are this method's, and aren't known to be a real contact's.", "properties": {}}, "notes": ["every interface is clean and at 0 K; the search lets the outer 3 to 4 Å of each crystal mix, which for a reactive metal can take up most or all of the contact, as that may be only 11 Å thick", "the search is short and can miss the lowest arrangement, and the barriers have no image lowering or band bending", "the k-mesh is shifted to leave out the zone's centre, so states at a band's very edge aren't sampled; a negative barrier means that the Fermi level lies in the band, and its size is rough", "VASP supplied the band edges' small steps from the k-mesh to the true extrema, and the spin–orbit shift", "the two mixed elements' chemical potentials differ as the energies of formation of CdTe and ZnTe do, or as nearly as the contact allows", "CdZnTe₂ is an ordered crystal, which stands for the alloy with equal parts", "a parent compound's calculated gap is 0.2 to 0.4 eV too narrow, so this crystal's is probably narrower than the real alloy's", "the comparison with measurements above has no II–VI crystal; in a separate one, electron barriers on ZnS, ZnTe and CdTe were nearly 0.4 eV too low"], "caution": "Some of these results are doubtful; see the notes after them.", "electron_barrier_eV": 0.84, "hole_barrier_eV": 0.64, "hse06_band_gap_eV": 1.48, "interface_energy_J_per_m2": 0.94, "interface_energy_with_no_reservoir_J_per_m2": 1.68, "values_are": "means over the cells", "cells_without_a_result": 0, "barrier_standard_error_eV": 0.09, "barrier_standard_error_is": "from the difference between a cell's two interfaces", "chemical_potentials_against_the_elements_eV": {"Cd": -0.56, "Zn": -0.56, "Te": -0.56, "V": -0.62, "Pt": -0.62}, "cells": [{"contact_face": "(001)", "contact_strains_percent": [3.2, 3.2], "area_angstrom2": 99.8, "formula": "Cd27Pt51Te42V39Zn20", "electron_barrier_eV": 0.88, "hole_barrier_eV": 0.6, "interface_energy_J_per_m2": 1.0, "rough_electron_barriers_at_the_semiconductors_upper_and_lower_faces_from_the_field_in_its_middle_eV": [0.68, 1.09], "k_mesh": [4, 4, 1], "largest_force_eV_per_angstrom": 0.073, "relaxation_settled": true, "thickest_mixed_layer_angstrom": 0.0, "contact_atoms": 90, "contact_atoms_over_3.6_angstrom_from_the_semiconductors": 61, "structure_from_the_learned_potential": {"lattice_angstrom": [[4.468, 8.936, 0.0], [-8.936, 4.468, 0.0], [0.707, 4.981, 41.219]], "species": ["V", "V", "V", "V", "V", "V", "V", "V", "V", "V", "V", "V", "V", "Pt", "Pt", "Pt", "Pt", "Pt", "Pt", "Pt", "Pt", "Pt", "Pt", "Pt", "Pt", "Te", "Te", "Cd", "Cd", "Cd", "Cd", "Cd", "Te", "Te", "Te", "Te", "Te", "Zn", "Zn", "Zn", "Zn", "Zn", "Te", "Te", "Te", "Te", "Te", "Cd", "Cd", "Cd", "Cd", "Cd", "Te", "Te", "Te", "Te", "Te", "Zn", "Zn", "Zn", "Zn", "Zn", "Te", "Te", "Te", "Te", "Te", "Cd", "Cd", "Cd", "Cd", "Cd", "Te", "Te", "Te", "Te", "Te", "Zn", "Zn", "Zn", "Zn", "Zn", "Te", "Te", "Te", "Te", "Te", "Cd", "Cd", "Cd", "Cd", "Cd", "Te", "Te", "Te", "Te", "Te", "Zn", "Zn", "Zn", "Zn", "Zn", "Te", "Te", "Te", "Te", "Te", "Cd", "Cd", "Cd", "Cd", "Cd", "Cd", "Cd", "Pt", "Pt", "Pt", "Pt", "Pt", "Pt", "Pt", "Pt", "Pt", "Pt", "Pt", "Pt", "Pt", "V", "V", "V", "V", "V", "V", "V", "V", "V", "V", "V", "V", "V", "Pt", "Pt", "Pt", "Pt", "Pt", "Pt", "Pt", "Pt", "Pt", "Pt", "Pt", "Pt", "Pt", "V", "V", "V", "V", "V", "V", "V", "V", "V", "V", "V", "V", "V", "Pt", "Pt", "Pt", "Pt", "Pt", "Pt", "Pt", "Pt", "Pt", "Pt", "Pt", "Pt", "Pt"], "cartesian_positions_angstrom": [[2.22, 4.927, -15.146], [-2.809, 8.32, -15.142], [-4.278, 10.785, -15.104], [-7.668, 5.598, -15.102], [-6.302, 3.197, -15.098], [-0.457, 9.698, -15.103], [3.28, 8.726, -15.084], [-5.324, 6.941, -15.099], [-1.492, 6.038, -15.087], [-0.145, 3.575, -15.074], [-2.546, 2.162, -15.066], [-3.926, 4.568, -15.07], [0.799, 7.358, -15.081], [-2.388, 10.254, -13.396], [-4.774, 8.87, -13.391], [2.776, 6.795, -13.37], [-3.407, 6.485, -13.361], [-7.176, 7.495, -13.351], [-3.737, 12.654, -13.33], [-0.632, 1.656, -13.311], [-4.442, 2.692, -13.318], [-2.035, 4.093, -13.312], [0.372, 5.429, -13.315], [-5.82, 5.074, -13.308], [1.444, 9.242, -13.259], [-0.987, 7.97, -12.843], [2.332, 4.897, -11.478], [3.209, 8.425, -11.19], [-2.423, 2.345, -11.177], [-2.002, 11.906, -11.16], [-6.898, 6.095, -10.969], [-2.137, 5.606, -10.934], [-4.466, 6.603, -9.427], [-4.268, 11.295, -9.336], [0.087, 6.654, -9.392], [-0.134, 2.223, -9.275], [-4.478, 2.23, -9.256], [-4.461, 4.49, -7.831], [-4.465, 8.887, -7.91], [0.001, 0.011, -7.79], [0.004, 4.545, -7.839], [-0.028, 8.82, -7.872], [-6.702, 4.468, -6.376], [2.234, 4.468, -6.376], [2.234, 8.936, -6.376], [-2.234, 4.468, -6.376], [-2.234, 8.936, -6.376], [-2.234, 11.169, -4.653], [-6.702, 6.702, -4.653], [2.234, 6.702, -4.653], [-2.234, 2.234, -4.653], [-2.234, 6.702, -4.653], [0.0, 11.169, -2.929], [-4.468, 6.702, -2.929], [-4.468, 11.169, -2.929], [0.0, 2.234, -2.929], [0.0, 6.702, -2.929], [-4.468, 4.468, -1.464], [-4.468, 8.936, -1.464], [0.0, 0.0, -1.464], [0.0, 4.468, -1.464], [0.0, 8.936, -1.464], [-6.702, 4.468, 0.0], [2.234, 4.468, 0.0], [2.234, 8.936, 0.0], [-2.234, 4.468, 0.0], [-2.234, 8.936, 0.0], [-2.234, 11.169, 1.724], [-6.702, 6.702, 1.724], [2.234, 6.702, 1.724], [-2.234, 2.234, 1.724], [-2.234, 6.702, 1.724], [0.0, 11.169, 3.447], [-4.468, 6.702, 3.447], [-4.468, 11.169, 3.447], [0.0, 2.234, 3.447], [0.0, 6.702, 3.447], [-4.468, 4.468, 4.912], [-4.468, 8.936, 4.912], [0.0, 0.0, 4.912], [0.0, 4.468, 4.912], [0.0, 8.936, 4.912], [-6.702, 4.468, 6.376], [2.234, 4.468, 6.376], [2.234, 8.936, 6.376], [-2.234, 4.468, 6.376], [-2.234, 8.936, 6.376], [-2.212, 11.166, 8.101], [-6.71, 6.706, 8.099], [2.277, 6.7, 8.091], [-2.228, 2.235, 8.082], [-2.248, 6.704, 8.093], [0.015, 6.698, 9.774], [-0.016, 2.218, 9.823], [0.026, 11.161, 9.826], [-4.478, 6.709, 9.839], [-4.442, 11.144, 9.849], [-0.003, 4.488, 11.234], [0.052, 8.895, 11.258], [-4.482, 4.456, 11.274], [-4.458, 13.393, 11.29], [-4.455, 8.923, 11.344], [-6.779, 8.761, 12.751], [-2.128, 9.056, 12.758], [-2.258, 4.596, 12.77], [2.277, 8.807, 12.817], [-6.705, 4.441, 12.916], [-2.243, 2.27, 14.418], [1.772, 6.283, 14.676], [-1.672, 7.057, 14.679], [1.111, 2.304, 14.691], [-1.033, 10.994, 14.699], [-4.446, 5.715, 14.737], [-4.387, 12.058, 14.748], [-2.35, 5.244, 16.761], [-5.101, 10.108, 16.76], [-3.737, 7.656, 16.759], [1.056, 10.433, 16.768], [2.455, 8.05, 16.767], [-0.95, 2.855, 16.768], [-4.771, 3.872, 16.806], [1.436, 4.252, 16.792], [0.049, 6.65, 16.794], [-1.338, 9.048, 16.807], [-8.526, 4.95, 16.83], [-6.126, 6.313, 16.856], [-2.708, 11.452, 16.879], [-0.458, 4.762, 18.527], [-2.835, 3.333, 18.536], [-1.537, 1.021, 18.538], [-1.877, 7.125, 18.529], [0.564, 8.529, 18.532], [1.966, 6.158, 18.538], [-4.185, 5.77, 18.54], [-5.603, 8.25, 18.541], [-3.25, 9.505, 18.54], [-4.664, 11.981, 18.544], [-6.631, 4.422, 18.557], [0.924, 2.402, 18.562], [-0.798, 10.904, 18.566], [1.082, 10.422, 20.465], [-4.752, 3.892, 20.439], [-2.703, 11.455, 20.428], [-8.541, 4.932, 20.432], [-0.97, 2.87, 20.454], [-2.346, 5.264, 20.443], [-3.728, 7.672, 20.444], [-6.126, 6.304, 20.442], [1.434, 4.248, 20.447], [0.052, 6.645, 20.434], [-1.326, 9.041, 20.437], [-5.102, 10.088, 20.455], [2.453, 8.028, 20.454], [-2.852, 3.385, 22.325], [-4.232, 5.796, 22.327], [-6.667, 4.405, 22.311], [0.92, 2.346, 22.336], [-0.446, 4.769, 22.335], [-1.832, 7.161, 22.338], [-3.202, 9.554, 22.331], [-5.613, 8.187, 22.331], [1.926, 6.127, 22.335], [0.532, 8.519, 22.338], [-0.847, 10.916, 22.322], [-4.586, 11.983, 22.332], [-1.479, 0.979, 22.329], [1.08, 10.429, 24.202], [-4.752, 3.895, 24.165], [-2.701, 11.453, 24.216], [-8.532, 4.925, 24.227], [-0.989, 2.87, 24.228], [-2.347, 5.272, 24.23], [-3.721, 7.669, 24.239], [-6.129, 6.301, 24.217], [1.425, 4.238, 24.229], [0.055, 6.651, 24.244], [-1.321, 9.06, 24.26], [-5.099, 10.074, 24.215], [2.456, 8.021, 24.21]]}, "structure_relaxed_in_r2scan": {"lattice_angstrom": [[4.468, 8.936, 0.0], [-8.936, 4.468, 0.0], [0.7, 5.009, 41.261]], "species": ["V", "V", "V", "V", "V", "V", "V", "V", "V", "V", "V", "V", "V", "Pt", "Pt", "Pt", "Pt", "Pt", "Pt", "Pt", "Pt", "Pt", "Pt", "Pt", "Pt", "Te", "Te", "Cd", "Cd", "Cd", "Cd", "Cd", "Te", "Te", "Te", "Te", "Te", "Zn", "Zn", "Zn", "Zn", "Zn", "Te", "Te", "Te", "Te", "Te", "Cd", "Cd", "Cd", "Cd", "Cd", "Te", "Te", "Te", "Te", "Te", "Zn", "Zn", "Zn", "Zn", "Zn", "Te", "Te", "Te", "Te", "Te", "Cd", "Cd", "Cd", "Cd", "Cd", "Te", "Te", "Te", "Te", "Te", "Zn", "Zn", "Zn", "Zn", "Zn", "Te", "Te", "Te", "Te", "Te", "Cd", "Cd", "Cd", "Cd", "Cd", "Te", "Te", "Te", "Te", "Te", "Zn", "Zn", "Zn", "Zn", "Zn", "Te", "Te", "Te", "Te", "Te", "Cd", "Cd", "Cd", "Cd", "Cd", "Cd", "Cd", "Pt", "Pt", "Pt", "Pt", "Pt", "Pt", "Pt", "Pt", "Pt", "Pt", "Pt", "Pt", "Pt", "V", "V", "V", "V", "V", "V", "V", "V", "V", "V", "V", "V", "V", "Pt", "Pt", "Pt", "Pt", "Pt", "Pt", "Pt", "Pt", "Pt", "Pt", "Pt", "Pt", "Pt", "V", "V", "V", "V", "V", "V", "V", "V", "V", "V", "V", "V", "V", "Pt", "Pt", "Pt", "Pt", "Pt", "Pt", "Pt", "Pt", "Pt", "Pt", "Pt", "Pt", "Pt"], "cartesian_positions_angstrom": [[2.26, 4.925, -15.2], [-2.919, 8.294, -15.148], [-4.304, 10.772, -15.136], [-7.656, 5.569, -15.132], [-6.297, 3.231, -15.122], [-0.414, 9.763, -15.123], [3.297, 8.654, -15.104], [-5.286, 6.938, -15.113], [-1.511, 5.914, -15.108], [-0.193, 3.544, -15.089], [-2.558, 2.165, -15.1], [-3.909, 4.564, -15.101], [0.923, 7.316, -15.129], [-2.384, 10.253, -13.43], [-4.783, 8.848, -13.435], [2.79, 6.762, -13.405], [-3.407, 6.451, -13.327], [-7.195, 7.478, -13.422], [-3.73, 12.64, -13.354], [-0.646, 1.626, -13.352], [-4.45, 2.686, -13.319], [-2.043, 4.061, -13.322], [0.393, 5.409, -13.373], [-5.815, 5.069, -13.348], [1.446, 9.226, -13.317], [-0.992, 7.91, -12.986], [2.33, 4.842, -11.458], [3.082, 8.362, -11.16], [-2.378, 2.315, -11.157], [-2.07, 11.896, -11.153], [-6.823, 6.081, -10.961], [-2.108, 5.491, -10.896], [-4.413, 6.635, -9.416], [-4.31, 11.295, -9.304], [0.07, 6.676, -9.383], [-0.08, 2.223, -9.272], [-4.495, 2.233, -9.292], [-4.462, 4.497, -7.842], [-4.466, 8.895, -7.891], [0.003, 0.021, -7.776], [0.012, 4.562, -7.843], [-0.043, 8.829, -7.872], [-6.702, 4.468, -6.376], [2.234, 4.468, -6.376], [2.234, 8.936, -6.376], [-2.234, 4.468, -6.376], [-2.234, 8.936, -6.376], [-2.234, 11.169, -4.653], [-6.702, 6.702, -4.653], [2.234, 6.702, -4.653], [-2.234, 2.234, -4.653], [-2.234, 6.702, -4.653], [0.0, 11.169, -2.929], [-4.468, 6.702, -2.929], [-4.468, 11.169, -2.929], [0.0, 2.234, -2.929], [0.0, 6.702, -2.929], [-4.468, 4.468, -1.464], [-4.468, 8.936, -1.464], [0.0, 0.0, -1.464], [0.0, 4.468, -1.464], [0.0, 8.936, -1.464], [-6.702, 4.468, 0.0], [2.234, 4.468, 0.0], [2.234, 8.936, 0.0], [-2.234, 4.468, 0.0], [-2.234, 8.936, 0.0], [-2.234, 11.169, 1.724], [-6.702, 6.702, 1.724], [2.234, 6.702, 1.724], [-2.234, 2.234, 1.724], [-2.234, 6.702, 1.724], [0.0, 11.169, 3.447], [-4.468, 6.702, 3.447], [-4.468, 11.169, 3.447], [0.0, 2.234, 3.447], [0.0, 6.702, 3.447], [-4.468, 4.468, 4.912], [-4.468, 8.936, 4.912], [0.0, 0.0, 4.912], [0.0, 4.468, 4.912], [0.0, 8.936, 4.912], [-6.702, 4.468, 6.376], [2.234, 4.468, 6.376], [2.234, 8.936, 6.376], [-2.234, 4.468, 6.376], [-2.234, 8.936, 6.376], [-2.226, 11.164, 8.104], [-6.709, 6.707, 8.103], [2.267, 6.7, 8.094], [-2.235, 2.235, 8.085], [-2.257, 6.702, 8.095], [0.006, 6.7, 9.781], [-0.017, 2.22, 9.824], [0.016, 11.17, 9.828], [-4.478, 6.729, 9.852], [-4.453, 11.128, 9.856], [0.018, 4.487, 11.24], [0.012, 8.906, 11.257], [-4.485, 4.472, 11.264], [-4.459, 13.386, 11.27], [-4.46, 8.927, 11.381], [-6.781, 8.754, 12.794], [-2.136, 9.074, 12.803], [-2.247, 4.591, 12.745], [2.258, 8.807, 12.767], [-6.712, 4.454, 12.867], [-2.204, 2.248, 14.4], [1.674, 6.36, 14.616], [-1.589, 6.999, 14.628], [1.0, 2.287, 14.675], [-0.928, 11.028, 14.674], [-4.468, 5.766, 14.688], [-4.372, 12.014, 14.694], [-2.357, 5.252, 16.751], [-5.106, 10.104, 16.772], [-3.728, 7.663, 16.769], [1.064, 10.432, 16.785], [2.46, 8.048, 16.757], [-0.961, 2.868, 16.79], [-4.76, 3.887, 16.808], [1.44, 4.261, 16.778], [0.05, 6.652, 16.811], [-1.337, 9.046, 16.787], [-8.537, 4.942, 16.825], [-6.127, 6.321, 16.842], [-2.705, 11.45, 16.855], [-0.474, 4.766, 18.509], [-2.839, 3.358, 18.533], [-1.529, 1.008, 18.536], [-1.864, 7.126, 18.522], [0.58, 8.538, 18.509], [1.96, 6.168, 18.523], [-4.199, 5.776, 18.519], [-5.594, 8.244, 18.519], [-3.244, 9.518, 18.517], [-4.646, 11.982, 18.519], [-6.636, 4.422, 18.53], [0.92, 2.375, 18.529], [-0.806, 10.937, 18.534], [1.083, 10.431, 20.452], [-4.759, 3.899, 20.442], [-2.701, 11.46, 20.434], [-8.538, 4.934, 20.434], [-0.983, 2.869, 20.461], [-2.351, 5.269, 20.441], [-3.73, 7.676, 20.442], [-6.13, 6.306, 20.439], [1.427, 4.251, 20.426], [0.049, 6.652, 20.451], [-1.326, 9.051, 20.425], [-5.103, 10.088, 20.444], [2.452, 8.028, 20.443], [-2.899, 3.388, 22.337], [-4.256, 5.792, 22.342], [-6.64, 4.418, 22.325], [0.939, 2.351, 22.33], [-0.447, 4.782, 22.328], [-1.843, 7.166, 22.334], [-3.197, 9.567, 22.322], [-5.625, 8.178, 22.33], [1.93, 6.123, 22.329], [0.549, 8.535, 22.334], [-0.822, 10.95, 22.331], [-4.576, 11.986, 22.331], [-1.49, 0.975, 22.331], [1.073, 10.427, 24.226], [-4.757, 3.9, 24.27], [-2.701, 11.455, 24.234], [-8.537, 4.931, 24.208], [-0.98, 2.876, 24.191], [-2.348, 5.28, 24.229], [-3.723, 7.685, 24.239], [-6.133, 6.309, 24.248], [1.424, 4.248, 24.229], [0.05, 6.652, 24.25], [-1.326, 9.058, 24.219], [-5.104, 10.082, 24.208], [2.454, 8.017, 24.21]]}}, {"contact_face": "(001)", "contact_strains_percent": [3.2, 3.2], "area_angstrom2": 99.8, "formula": "Cd27Pt52Te46V39Zn25", "electron_barrier_eV": 0.73, "hole_barrier_eV": 0.74, "interface_energy_J_per_m2": 1.0, "rough_electron_barriers_at_the_semiconductors_upper_and_lower_faces_from_the_field_in_its_middle_eV": [0.89, 0.57], "k_mesh": [4, 4, 1], "largest_force_eV_per_angstrom": 0.074, "relaxation_settled": true, "thickest_mixed_layer_angstrom": 0.0, "contact_atoms": 91, "contact_atoms_over_3.6_angstrom_from_the_semiconductors": 63, "structure_from_the_learned_potential": {"lattice_angstrom": [[4.468, 8.936, 0.0], [-8.936, 4.468, 0.0], [-2.071, 5.034, 44.289]], "species": ["V", "V", "V", "V", "V", "V", "V", "V", "V", "V", "V", "V", "V", "Pt", "Pt", "Pt", "Pt", "Pt", "Pt", "Pt", "Pt", "Pt", "Pt", "Pt", "Pt", "Pt", "Zn", "Zn", "Zn", "Zn", "Zn", "Cd", "Te", "Te", "Te", "Te", "Te", "Cd", "Cd", "Cd", "Cd", "Cd", "Te", "Te", "Te", "Te", "Te", "Zn", "Zn", "Zn", "Zn", "Zn", "Te", "Te", "Te", "Te", "Te", "Cd", "Cd", "Cd", "Cd", "Cd", "Te", "Te", "Te", "Te", "Te", "Zn", "Zn", "Zn", "Zn", "Zn", "Te", "Te", "Te", "Te", "Te", "Cd", "Cd", "Cd", "Cd", "Cd", "Te", "Te", "Te", "Te", "Te", "Zn", "Zn", "Zn", "Zn", "Zn", "Te", "Te", "Te", "Te", "Te", "Cd", "Cd", "Cd", "Cd", "Cd", "Te", "Te", "Te", "Te", "Te", "Zn", "Zn", "Zn", "Zn", "Zn", "Te", "Te", "Te", "Te", "Te", "Cd", "Cd", "Cd", "Cd", "Cd", "Cd", "Te", "Pt", "Pt", "Pt", "Pt", "Pt", "Pt", "Pt", "Pt", "Pt", "Pt", "Pt", "Pt", "Pt", "V", "V", "V", "V", "V", "V", "V", "V", "V", "V", "V", "V", "V", "Pt", "Pt", "Pt", "Pt", "Pt", "Pt", "Pt", "Pt", "Pt", "Pt", "Pt", "Pt", "Pt", "V", "V", "V", "V", "V", "V", "V", "V", "V", "V", "V", "V", "V", "Pt", "Pt", "Pt", "Pt", "Pt", "Pt", "Pt", "Pt", "Pt", "Pt", "Pt", "Pt", "Pt"], "cartesian_positions_angstrom": [[-2.771, 10.996, -18.028], [-1.905, 2.589, -18.059], [0.681, 5.981, -18.022], [-2.278, 5.591, -18.033], [1.095, 2.997, -18.029], [0.236, 8.591, -18.006], [-2.513, 8.239, -18.006], [-7.557, 4.793, -18.016], [2.955, 8.899, -18.008], [-4.937, 5.182, -18.014], [-5.225, 7.862, -18.008], [-4.607, 2.316, -17.978], [-5.608, 10.666, -18.013], [-0.608, 4.262, -16.561], [-1.306, 9.757, -16.198], [-0.944, 7.001, -16.256], [-6.798, 9.094, -16.276], [-4.053, 9.478, -16.308], [-0.251, 1.528, -16.313], [-3.354, 3.937, -16.312], [-4.369, 12.2, -16.331], [-6.088, 3.579, -16.234], [-3.715, 6.696, -16.192], [1.796, 7.376, -16.194], [-3.021, 1.194, -16.193], [-6.432, 6.343, -16.178], [-1.638, 2.823, -14.635], [-5.062, 8.011, -14.439], [-4.722, 5.095, -14.382], [-0.041, 0.193, -14.168], [0.134, 8.53, -14.367], [0.21, 5.49, -14.225], [-6.756, 4.46, -12.751], [-2.269, 8.954, -13.091], [-2.434, 4.539, -12.753], [-6.684, 8.918, -12.578], [2.205, 8.966, -12.691], [-2.19, 11.019, -11.167], [-6.753, 6.616, -10.934], [-2.194, 6.949, -11.112], [-2.301, 2.322, -10.975], [2.341, 6.761, -10.927], [-4.427, 6.703, -9.337], [-0.055, 2.233, -9.268], [0.0, 6.711, -9.333], [-0.064, 11.161, -9.29], [-4.352, 11.162, -9.286], [-4.465, 4.477, -7.843], [-4.465, 8.92, -7.838], [0.004, -0.011, -7.822], [-0.004, 4.483, -7.832], [-0.0, 8.924, -7.835], [-6.702, 4.468, -6.376], [2.234, 4.468, -6.376], [2.234, 8.936, -6.376], [-2.234, 4.468, -6.376], [-2.234, 8.936, -6.376], [-2.234, 11.169, -4.653], [-6.702, 6.702, -4.653], [2.234, 6.702, -4.653], [-2.234, 2.234, -4.653], [-2.234, 6.702, -4.653], [0.0, 11.169, -2.929], [-4.468, 6.702, -2.929], [-4.468, 11.169, -2.929], [0.0, 2.234, -2.929], [0.0, 6.702, -2.929], [-4.468, 4.468, -1.464], [-4.468, 8.936, -1.464], [0.0, 0.0, -1.464], [0.0, 4.468, -1.464], [0.0, 8.936, -1.464], [-6.702, 4.468, 0.0], [2.234, 4.468, 0.0], [2.234, 8.936, 0.0], [-2.234, 4.468, 0.0], [-2.234, 8.936, 0.0], [-2.234, 11.169, 1.724], [-6.702, 6.702, 1.724], [2.234, 6.702, 1.724], [-2.234, 2.234, 1.724], [-2.234, 6.702, 1.724], [0.0, 11.169, 3.447], [-4.468, 6.702, 3.447], [-4.468, 11.169, 3.447], [0.0, 2.234, 3.447], [0.0, 6.702, 3.447], [-4.468, 4.468, 4.912], [-4.468, 8.936, 4.912], [0.0, 0.0, 4.912], [0.0, 4.468, 4.912], [0.0, 8.936, 4.912], [-6.702, 4.468, 6.376], [2.234, 4.468, 6.376], [2.234, 8.936, 6.376], [-2.234, 4.468, 6.376], [-2.234, 8.936, 6.376], [-2.262, 11.166, 8.099], [-6.704, 6.704, 8.113], [2.287, 6.698, 8.107], [-2.205, 2.235, 8.091], [-2.237, 6.705, 8.1], [-4.468, 2.265, 9.752], [0.021, 6.67, 9.781], [-0.003, 2.161, 9.847], [-4.466, 6.725, 9.838], [-4.449, 11.2, 9.896], [0.142, 8.95, 11.174], [-0.018, 4.429, 11.228], [-4.545, 4.469, 11.28], [-4.481, 8.945, 11.322], [-8.872, 4.457, 11.467], [-2.062, 9.049, 12.617], [-2.302, 4.286, 12.686], [2.145, 4.45, 12.728], [2.207, 8.921, 12.831], [-6.62, 4.563, 12.937], [1.572, 6.633, 14.493], [-1.362, 11.192, 14.581], [-2.755, 2.132, 14.708], [-6.602, 6.954, 14.761], [-1.225, 7.744, 14.9], [-3.489, 5.363, 14.943], [-4.341, 10.576, 15.015], [0.091, 9.687, 16.822], [-4.713, 3.477, 16.83], [-5.44, 8.967, 16.875], [-3.027, 12.072, 16.894], [-2.672, 9.313, 16.92], [3.132, 7.285, 16.918], [0.395, 6.912, 16.936], [0.774, 4.152, 16.93], [-1.973, 3.823, 16.971], [-5.088, 6.227, 16.985], [-1.618, 1.087, 17.023], [-7.82, 5.875, 17.027], [-2.345, 6.572, 17.129], [-1.447, 10.883, 18.661], [-3.228, 2.272, 18.672], [1.964, 5.72, 18.686], [-6.244, 4.595, 18.686], [1.57, 8.478, 18.691], [-0.399, 2.652, 18.684], [-3.969, 7.863, 18.687], [-4.258, 10.55, 18.697], [-1.071, 8.228, 18.696], [-6.646, 7.472, 18.702], [-4.557, 13.181, 18.71], [-0.698, 5.345, 18.708], [-3.59, 4.918, 18.714], [-1.986, 3.818, 20.584], [-2.331, 6.577, 20.556], [-7.826, 5.874, 20.583], [0.766, 4.167, 20.605], [0.419, 6.922, 20.612], [0.073, 9.673, 20.607], [-4.74, 3.468, 20.618], [-5.076, 6.228, 20.59], [-5.425, 8.981, 20.615], [3.164, 7.256, 20.618], [-1.642, 1.071, 20.576], [-2.678, 9.325, 20.579], [-3.017, 12.059, 20.603], [-0.808, 5.358, 22.471], [-1.167, 8.132, 22.492], [-6.632, 7.418, 22.48], [1.964, 5.688, 22.481], [1.617, 8.501, 22.477], [-3.164, 2.272, 22.486], [-3.504, 5.037, 22.469], [-3.852, 7.782, 22.486], [-4.199, 10.487, 22.505], [4.37, 8.823, 22.474], [-0.448, 2.611, 22.473], [-1.498, 10.826, 22.501], [-6.301, 4.678, 22.467], [-1.982, 3.823, 24.382], [-2.327, 6.564, 24.373], [-7.834, 5.879, 24.357], [0.769, 4.159, 24.358], [0.426, 6.91, 24.335], [0.078, 9.667, 24.378], [-4.734, 3.483, 24.341], [-5.091, 6.213, 24.342], [-5.43, 8.969, 24.387], [3.163, 7.264, 24.334], [-1.643, 1.077, 24.377], [-2.674, 9.316, 24.447], [-3.021, 12.073, 24.369]]}, "structure_relaxed_in_r2scan": {"lattice_angstrom": [[4.468, 8.936, 0.0], [-8.936, 4.468, 0.0], [-2.125, 5.005, 44.293]], "species": ["V", "V", "V", "V", "V", "V", "V", "V", "V", "V", "V", "V", "V", "Pt", "Pt", "Pt", "Pt", "Pt", "Pt", "Pt", "Pt", "Pt", "Pt", "Pt", "Pt", "Pt", "Zn", "Zn", "Zn", "Zn", "Zn", "Cd", "Te", "Te", "Te", "Te", "Te", "Cd", "Cd", "Cd", "Cd", "Cd", "Te", "Te", "Te", "Te", "Te", "Zn", "Zn", "Zn", "Zn", "Zn", "Te", "Te", "Te", "Te", "Te", "Cd", "Cd", "Cd", "Cd", "Cd", "Te", "Te", "Te", "Te", "Te", "Zn", "Zn", "Zn", "Zn", "Zn", "Te", "Te", "Te", "Te", "Te", "Cd", "Cd", "Cd", "Cd", "Cd", "Te", "Te", "Te", "Te", "Te", "Zn", "Zn", "Zn", "Zn", "Zn", "Te", "Te", "Te", "Te", "Te", "Cd", "Cd", "Cd", "Cd", "Cd", "Te", "Te", "Te", "Te", "Te", "Zn", "Zn", "Zn", "Zn", "Zn", "Te", "Te", "Te", "Te", "Te", "Cd", "Cd", "Cd", "Cd", "Cd", "Cd", "Te", "Pt", "Pt", "Pt", "Pt", "Pt", "Pt", "Pt", "Pt", "Pt", "Pt", "Pt", "Pt", "Pt", "V", "V", "V", "V", "V", "V", "V", "V", "V", "V", "V", "V", "V", "Pt", "Pt", "Pt", "Pt", "Pt", "Pt", "Pt", "Pt", "Pt", "Pt", "Pt", "Pt", "Pt", "V", "V", "V", "V", "V", "V", "V", "V", "V", "V", "V", "V", "V", "Pt", "Pt", "Pt", "Pt", "Pt", "Pt", "Pt", "Pt", "Pt", "Pt", "Pt", "Pt", "Pt"], "cartesian_positions_angstrom": [[-2.733, 11.024, -17.995], [-1.831, 2.684, -18.014], [0.72, 5.953, -17.986], [-2.168, 5.611, -18.003], [1.088, 3.032, -17.995], [0.302, 8.607, -17.985], [-2.436, 8.205, -17.968], [-7.551, 4.862, -17.984], [2.981, 8.939, -17.973], [-4.898, 5.214, -17.986], [-5.22, 7.868, -17.976], [-4.544, 2.381, -17.945], [-5.605, 10.65, -17.98], [-0.554, 4.296, -16.459], [-1.271, 9.802, -16.201], [-0.883, 7.039, -16.238], [-6.746, 9.118, -16.204], [-4.005, 9.49, -16.284], [-0.216, 1.548, -16.288], [-3.326, 3.964, -16.25], [-4.335, 12.21, -16.31], [-6.057, 3.612, -16.205], [-3.669, 6.715, -16.203], [1.856, 7.407, -16.183], [-3.004, 1.226, -16.18], [-6.398, 6.367, -16.174], [-1.594, 2.814, -14.579], [-4.991, 8.0, -14.414], [-4.707, 5.158, -14.363], [-0.078, 0.23, -14.152], [0.17, 8.566, -14.372], [0.209, 5.585, -14.144], [-6.758, 4.426, -12.793], [-2.28, 8.978, -13.135], [-2.471, 4.524, -12.731], [-6.653, 8.913, -12.589], [2.195, 8.928, -12.652], [-2.197, 11.009, -11.177], [-6.761, 6.593, -10.971], [-2.204, 6.964, -11.134], [-2.318, 2.3, -10.964], [2.336, 6.723, -10.892], [-4.436, 6.705, -9.356], [-0.05, 2.225, -9.281], [-0.021, 6.703, -9.335], [-0.077, 11.153, -9.285], [-4.349, 11.158, -9.28], [-4.466, 4.479, -7.852], [-4.47, 8.912, -7.841], [0.002, -0.011, -7.823], [-0.006, 4.475, -7.836], [-0.001, 8.918, -7.835], [-6.702, 4.468, -6.376], [2.234, 4.468, -6.376], [2.234, 8.936, -6.376], [-2.234, 4.468, -6.376], [-2.234, 8.936, -6.376], [-2.234, 11.169, -4.653], [-6.702, 6.702, -4.653], [2.234, 6.702, -4.653], [-2.234, 2.234, -4.653], [-2.234, 6.702, -4.653], [0.0, 11.169, -2.929], [-4.468, 6.702, -2.929], [-4.468, 11.169, -2.929], [0.0, 2.234, -2.929], [0.0, 6.702, -2.929], [-4.468, 4.468, -1.464], [-4.468, 8.936, -1.464], [0.0, 0.0, -1.464], [0.0, 4.468, -1.464], [0.0, 8.936, -1.464], [-6.702, 4.468, 0.0], [2.234, 4.468, 0.0], [2.234, 8.936, 0.0], [-2.234, 4.468, 0.0], [-2.234, 8.936, 0.0], [-2.234, 11.169, 1.724], [-6.702, 6.702, 1.724], [2.234, 6.702, 1.724], [-2.234, 2.234, 1.724], [-2.234, 6.702, 1.724], [0.0, 11.169, 3.447], [-4.468, 6.702, 3.447], [-4.468, 11.169, 3.447], [0.0, 2.234, 3.447], [0.0, 6.702, 3.447], [-4.468, 4.468, 4.912], [-4.468, 8.936, 4.912], [0.0, 0.0, 4.912], [0.0, 4.468, 4.912], [0.0, 8.936, 4.912], [-6.702, 4.468, 6.376], [2.234, 4.468, 6.376], [2.234, 8.936, 6.376], [-2.234, 4.468, 6.376], [-2.234, 8.936, 6.376], [-2.265, 11.166, 8.102], [-6.691, 6.704, 8.117], [2.274, 6.698, 8.109], [-2.208, 2.237, 8.09], [-2.239, 6.705, 8.104], [-4.464, 2.279, 9.75], [0.016, 6.677, 9.792], [0.002, 2.17, 9.834], [-4.457, 6.724, 9.852], [-4.459, 11.199, 9.889], [0.143, 8.969, 11.167], [-0.008, 4.426, 11.222], [-4.526, 4.468, 11.299], [-4.489, 8.951, 11.324], [-8.869, 4.464, 11.446], [-2.065, 9.065, 12.603], [-2.279, 4.289, 12.719], [2.14, 4.474, 12.74], [2.225, 8.951, 12.804], [-6.634, 4.566, 12.919], [1.578, 6.694, 14.499], [-1.375, 11.201, 14.592], [-2.816, 2.122, 14.706], [-6.569, 6.972, 14.756], [-1.225, 7.748, 14.891], [-3.572, 5.396, 14.91], [-4.34, 10.573, 15.031], [0.071, 9.681, 16.87], [-4.732, 3.461, 16.875], [-5.446, 8.977, 16.943], [-3.04, 12.06, 16.958], [-2.691, 9.313, 16.96], [3.14, 7.269, 16.968], [0.399, 6.887, 16.957], [0.75, 4.142, 16.924], [-1.98, 3.804, 16.949], [-5.109, 6.227, 16.998], [-1.642, 1.078, 17.011], [-7.853, 5.873, 17.0], [-2.351, 6.551, 17.086], [-1.459, 10.87, 18.685], [-3.232, 2.287, 18.683], [1.96, 5.691, 18.701], [-6.244, 4.622, 18.693], [1.539, 8.446, 18.691], [-0.432, 2.653, 18.689], [-3.939, 7.82, 18.694], [-4.251, 10.515, 18.75], [-1.091, 8.17, 18.695], [-6.663, 7.464, 18.691], [-4.566, 13.213, 18.708], [-0.743, 5.337, 18.705], [-3.603, 4.939, 18.716], [-2.003, 3.814, 20.6], [-2.341, 6.566, 20.597], [-7.838, 5.87, 20.594], [0.751, 4.156, 20.613], [0.407, 6.91, 20.633], [0.062, 9.66, 20.608], [-4.757, 3.466, 20.627], [-5.09, 6.219, 20.615], [-5.438, 8.968, 20.632], [3.15, 7.25, 20.626], [-1.657, 1.065, 20.588], [-2.685, 9.312, 20.611], [-3.032, 12.055, 20.62], [-0.822, 5.332, 22.502], [-1.171, 8.13, 22.508], [-6.653, 7.422, 22.512], [1.958, 5.679, 22.504], [1.617, 8.5, 22.501], [-3.168, 2.258, 22.512], [-3.52, 5.018, 22.499], [-3.876, 7.783, 22.506], [-4.214, 10.487, 22.514], [4.353, 8.832, 22.5], [-0.467, 2.602, 22.504], [-1.495, 10.824, 22.514], [-6.314, 4.683, 22.494], [-2.0, 3.818, 24.431], [-2.341, 6.558, 24.39], [-7.839, 5.871, 24.405], [0.753, 4.156, 24.403], [0.412, 6.904, 24.368], [0.067, 9.656, 24.406], [-4.748, 3.48, 24.38], [-5.099, 6.212, 24.386], [-5.444, 8.966, 24.418], [3.147, 7.256, 24.374], [-1.655, 1.068, 24.421], [-2.688, 9.309, 24.44], [-3.028, 12.067, 24.387]]}}, {"contact_face": "(001)", "contact_strains_percent": [5.2, 5.2], "area_angstrom2": 39.9, "formula": "Cd11Pt20Te18V15Zn9", "electron_barrier_eV": 0.79, "hole_barrier_eV": 0.68, "interface_energy_J_per_m2": 0.67, "k_mesh": [4, 4, 1], "largest_force_eV_per_angstrom": 0.066, "relaxation_settled": true, "thickest_mixed_layer_angstrom": 0.0, "contact_atoms": 35, "contact_atoms_over_3.6_angstrom_from_the_semiconductors": 24, "structure_from_the_learned_potential": {"lattice_angstrom": [[4.468, 4.468, 0.0], [-4.468, 4.468, 0.0], [3.117, 0.177, 41.78]], "species": ["V", "V", "V", "V", "V", "Pt", "Pt", "Pt", "Pt", "Pt", "Te", "Cd", "Cd", "Cd", "Te", "Te", "Zn", "Zn", "Te", "Te", "Cd", "Cd", "Te", "Te", "Zn", "Zn", "Te", "Te", "Cd", "Cd", "Te", "Te", "Zn", "Zn", "Te", "Te", "Cd", "Cd", "Te", "Te", "Zn", "Zn", "Te", "Te", "Cd", "Cd", "Te", "Zn", "Pt", "Pt", "Pt", "Pt", "Pt", "V", "V", "V", "V", "V", "Pt", "Pt", "Pt", "Pt", "Pt", "V", "V", "V", "V", "V", "Pt", "Pt", "Pt", "Pt", "Pt"], "cartesian_positions_angstrom": [[2.331, 4.607, -15.556], [-1.365, 2.87, -15.522], [0.509, 8.186, -15.517], [1.374, 1.873, -15.506], [-0.48, 5.519, -15.5], [0.486, 3.724, -13.869], [1.369, 6.377, -13.82], [-0.422, 1.058, -13.808], [-1.326, 7.302, -13.774], [-2.2, 4.629, -13.658], [2.011, 4.578, -11.802], [0.5, 8.136, -11.729], [-1.11, 2.982, -11.684], [-2.038, 5.949, -11.166], [0.158, 2.17, -9.332], [0.081, 6.665, -9.3], [-0.052, -0.059, -7.852], [0.035, 4.372, -7.843], [2.234, 4.468, -6.376], [-2.234, 4.468, -6.376], [2.234, 2.234, -4.653], [2.234, 6.702, -4.653], [0.0, 6.702, -2.929], [0.0, 2.234, -2.929], [0.0, 0.0, -1.464], [0.0, 4.468, -1.464], [2.234, 4.468, 0.0], [-2.234, 4.468, 0.0], [2.234, 2.234, 1.724], [2.234, 6.702, 1.724], [0.0, 6.702, 3.447], [0.0, 2.234, 3.447], [0.0, 0.0, 4.912], [0.0, 4.468, 4.912], [2.234, 4.468, 6.376], [-2.234, 4.468, 6.376], [2.175, 2.24, 8.096], [2.303, 6.698, 8.101], [-0.0, 6.674, 9.737], [0.007, 2.226, 9.902], [-4.369, 4.341, 11.276], [0.019, 4.543, 11.302], [2.303, 4.555, 12.684], [-2.239, 4.481, 12.842], [-1.338, 2.216, 14.519], [1.589, 3.116, 14.94], [0.029, 6.442, 15.117], [-3.472, 4.813, 15.291], [0.01, 2.101, 16.939], [3.581, 3.893, 17.045], [-2.656, 2.998, 17.059], [-1.754, 5.678, 17.105], [0.906, 4.804, 17.126], [-0.872, 3.841, 18.783], [2.753, 5.668, 18.79], [-3.574, 4.818, 18.8], [1.772, 2.975, 18.801], [0.024, 6.648, 18.835], [3.588, 3.901, 20.686], [-1.76, 5.681, 20.679], [-2.656, 3.006, 20.678], [0.914, 4.799, 20.679], [0.024, 2.114, 20.692], [1.809, 2.994, 22.53], [-3.554, 4.783, 22.528], [0.024, 6.587, 22.529], [-0.877, 3.904, 22.529], [2.696, 5.682, 22.531], [3.599, 3.901, 24.381], [-1.764, 5.697, 24.379], [-2.658, 3.007, 24.381], [0.915, 4.791, 24.366], [0.013, 2.105, 24.377]]}, "structure_relaxed_in_r2scan": {"lattice_angstrom": [[4.468, 4.468, 0.0], [-4.468, 4.468, 0.0], [3.118, 0.177, 41.795]], "species": ["V", "V", "V", "V", "V", "Pt", "Pt", "Pt", "Pt", "Pt", "Te", "Cd", "Cd", "Cd", "Te", "Te", "Zn", "Zn", "Te", "Te", "Cd", "Cd", "Te", "Te", "Zn", "Zn", "Te", "Te", "Cd", "Cd", "Te", "Te", "Zn", "Zn", "Te", "Te", "Cd", "Cd", "Te", "Te", "Zn", "Zn", "Te", "Te", "Cd", "Cd", "Te", "Zn", "Pt", "Pt", "Pt", "Pt", "Pt", "V", "V", "V", "V", "V", "Pt", "Pt", "Pt", "Pt", "Pt", "V", "V", "V", "V", "V", "Pt", "Pt", "Pt", "Pt", "Pt"], "cartesian_positions_angstrom": [[2.324, 4.621, -15.568], [-1.332, 2.849, -15.52], [0.498, 8.207, -15.519], [1.385, 1.874, -15.508], [-0.51, 5.52, -15.5], [0.484, 3.719, -13.898], [1.358, 6.38, -13.852], [-0.425, 1.046, -13.803], [-1.318, 7.3, -13.783], [-2.204, 4.626, -13.698], [2.042, 4.606, -11.817], [0.538, 8.1, -11.722], [-1.043, 3.008, -11.684], [-2.056, 5.964, -11.181], [0.161, 2.173, -9.294], [0.068, 6.654, -9.285], [-0.054, -0.075, -7.843], [0.027, 4.375, -7.821], [2.234, 4.468, -6.376], [-2.234, 4.468, -6.376], [2.234, 2.234, -4.653], [2.234, 6.702, -4.653], [0.0, 6.702, -2.929], [0.0, 2.234, -2.929], [0.0, 0.0, -1.464], [0.0, 4.468, -1.464], [2.234, 4.468, 0.0], [-2.234, 4.468, 0.0], [2.234, 2.234, 1.724], [2.234, 6.702, 1.724], [0.0, 6.702, 3.447], [0.0, 2.234, 3.447], [0.0, 0.0, 4.912], [0.0, 4.468, 4.912], [2.234, 4.468, 6.376], [-2.234, 4.468, 6.376], [2.174, 2.239, 8.095], [2.297, 6.698, 8.102], [-0.002, 6.667, 9.738], [0.009, 2.212, 9.897], [-4.355, 4.329, 11.267], [0.024, 4.526, 11.28], [2.308, 4.551, 12.648], [-2.221, 4.463, 12.815], [-1.341, 2.197, 14.514], [1.567, 3.186, 14.95], [0.006, 6.447, 15.116], [-3.427, 4.846, 15.272], [0.007, 2.104, 16.966], [3.593, 3.892, 17.055], [-2.668, 3.008, 17.059], [-1.753, 5.686, 17.132], [0.912, 4.809, 17.161], [-0.888, 3.823, 18.774], [2.766, 5.695, 18.783], [-3.58, 4.81, 18.795], [1.778, 2.998, 18.792], [0.017, 6.643, 18.848], [3.584, 3.902, 20.697], [-1.765, 5.681, 20.679], [-2.668, 3.01, 20.691], [0.913, 4.797, 20.678], [0.026, 2.116, 20.708], [1.82, 2.997, 22.534], [-3.547, 4.794, 22.525], [0.018, 6.579, 22.546], [-0.89, 3.903, 22.53], [2.692, 5.696, 22.536], [3.597, 3.899, 24.373], [-1.77, 5.692, 24.376], [-2.66, 3.011, 24.381], [0.913, 4.781, 24.362], [0.008, 2.11, 24.389]]}}, {"contact_face": "(110)", "contact_strains_percent": [5.2, 2.9], "area_angstrom2": 79.8, "formula": "Cd15Pt40Te36V39Zn15", "electron_barrier_eV": 0.94, "hole_barrier_eV": 0.53, "interface_energy_J_per_m2": 1.11, "rough_electron_barriers_at_the_semiconductors_upper_and_lower_faces_from_the_field_in_its_middle_eV": [1.21, 0.68], "depth_of_the_deepest_atom_whose_bonding_differs_from_the_bulks_angstrom": 3.5, "k_mesh": [4, 4, 1], "largest_force_eV_per_angstrom": 0.097, "relaxation_settled": true, "thickest_mixed_layer_angstrom": 0.0, "contact_atoms": 79, "contact_atoms_over_3.6_angstrom_from_the_semiconductors": 53, "structure_from_the_learned_potential": {"lattice_angstrom": [[8.936, 0.0, 0.0], [0.0, 8.936, 0.0], [-2.807, -2.134, 42.174]], "species": ["Pt", "V", "V", "V", "Pt", "Pt", "V", "Pt", "Pt", "V", "V", "V", "V", "V", "V", "Pt", "Pt", "Pt", "Pt", "Pt", "Te", "Te", "Te", "Te", "Cd", "Cd", "Cd", "Te", "Te", "Te", "Te", "Zn", "Zn", "Zn", "Zn", "Te", "Te", "Te", "Te", "Cd", "Cd", "Cd", "Cd", "Te", "Te", "Te", "Te", "Zn", "Zn", "Zn", "Zn", "Te", "Te", "Te", "Te", "Cd", "Cd", "Cd", "Cd", "Te", "Te", "Te", "Te", "Zn", "Zn", "Zn", "Zn", "Te", "Te", "Te", "Te", "Cd", "Cd", "Cd", "Cd", "Te", "Te", "Te", "Te", "Zn", "Zn", "Te", "Te", "Te", "Te", "Pt", "Pt", "Pt", "Zn", "Pt", "Pt", "V", "V", "V", "V", "Pt", "Pt", "Pt", "Pt", "Pt", "V", "V", "V", "V", "V", "V", "Pt", "V", "Pt", "V", "Pt", "V", "Pt", "V", "Pt", "V", "Pt", "V", "Pt", "V", "Pt", "V", "Pt", "V", "Pt", "V", "Pt", "V", "Pt", "V", "Pt", "V", "Pt", "V", "Pt", "V", "Pt", "V", "Pt", "V", "Pt", "V", "Pt", "V", "Pt"], "cartesian_positions_angstrom": [[4.026, 6.599, -16.347], [3.115, 3.913, -16.336], [4.921, 0.35, -16.332], [6.703, 5.706, -16.33], [0.467, 4.816, -16.323], [5.817, 3.042, -16.316], [1.326, 7.485, -16.329], [2.249, 1.231, -16.308], [7.597, 8.397, -16.311], [8.483, 2.131, -16.311], [3.159, 8.365, -14.727], [4.935, 4.85, -14.717], [6.694, 1.26, -14.674], [1.37, 3.034, -14.68], [8.505, 6.606, -14.663], [7.636, 3.935, -14.496], [4.043, 2.157, -14.475], [5.738, 7.458, -14.477], [0.423, 0.356, -14.467], [2.3, 5.741, -14.474], [2.306, 1.086, -12.754], [7.469, 8.383, -12.74], [0.553, 4.824, -12.731], [5.805, 3.192, -12.73], [3.989, 6.594, -12.418], [6.872, 6.959, -10.132], [2.156, 2.12, -9.95], [4.264, 6.686, -9.5], [8.523, 2.247, -9.34], [4.748, 2.217, -9.346], [0.439, 6.711, -9.264], [-0.002, 0.023, -7.854], [-0.007, 4.462, -7.854], [4.456, 0.061, -7.826], [4.468, 4.402, -7.842], [6.702, 8.936, -6.376], [6.702, 4.468, -6.376], [2.234, 0.0, -6.376], [2.234, 4.468, -6.376], [6.702, 6.702, -4.653], [6.702, 2.234, -4.653], [2.234, 6.702, -4.653], [2.234, 2.234, -4.653], [8.936, 6.702, -2.929], [0.0, 2.234, -2.929], [4.468, 6.702, -2.929], [4.468, 2.234, -2.929], [0.0, 0.0, -1.464], [0.0, 4.468, -1.464], [4.468, 0.0, -1.464], [4.468, 4.468, -1.464], [6.702, 8.936, 0.0], [6.702, 4.468, 0.0], [2.234, 0.0, 0.0], [2.234, 4.468, 0.0], [6.702, 6.702, 1.724], [6.702, 2.234, 1.724], [2.234, 6.702, 1.724], [2.234, 2.234, 1.724], [8.936, 6.702, 3.447], [0.0, 2.234, 3.447], [4.468, 6.702, 3.447], [4.468, 2.234, 3.447], [0.0, 0.0, 4.912], [0.0, 4.468, 4.912], [4.468, 0.0, 4.912], [4.468, 4.468, 4.912], [6.702, 8.936, 6.376], [6.702, 4.468, 6.376], [2.234, 0.0, 6.376], [2.234, 4.468, 6.376], [6.771, 6.694, 8.131], [6.67, 2.235, 8.109], [2.196, 6.697, 8.141], [2.283, 2.236, 8.125], [8.937, 2.634, 9.785], [4.489, 6.732, 9.816], [4.483, 1.882, 9.891], [8.94, 6.671, 9.986], [8.776, 0.202, 10.252], [4.655, 4.314, 10.438], [7.514, 0.654, 13.064], [5.652, 4.419, 13.117], [2.005, 2.765, 13.134], [3.787, 8.058, 13.132], [6.605, 2.545, 14.791], [4.765, 6.274, 14.848], [2.978, 0.952, 14.869], [7.628, 5.441, 14.874], [8.447, 7.99, 14.937], [1.239, 4.534, 14.94], [0.286, 1.735, 14.965], [5.672, 8.93, 14.976], [3.872, 3.607, 14.991], [2.13, 7.14, 15.083], [4.799, 1.795, 16.653], [8.344, 3.53, 16.674], [1.24, 0.028, 16.706], [3.047, 5.364, 16.71], [6.553, 7.158, 16.697], [5.658, 4.422, 16.716], [3.869, 8.033, 16.732], [7.463, 0.866, 16.745], [2.088, 2.692, 16.763], [0.347, 6.264, 16.808], [2.143, 7.164, 18.578], [8.372, 8.034, 18.542], [5.7, 8.92, 18.525], [3.02, 0.91, 18.542], [3.902, 3.562, 18.57], [1.207, 4.473, 18.538], [0.317, 1.815, 18.534], [6.568, 2.68, 18.528], [7.468, 5.352, 18.536], [4.82, 6.228, 18.548], [3.902, 8.037, 20.361], [1.22, 8.949, 20.362], [7.473, 0.895, 20.368], [4.805, 1.77, 20.368], [5.688, 4.46, 20.383], [3.011, 5.359, 20.366], [2.123, 2.685, 20.367], [8.358, 3.579, 20.362], [0.328, 6.259, 20.378], [6.588, 7.147, 20.366], [5.695, 8.935, 22.188], [3.01, 0.89, 22.196], [0.322, 1.787, 22.181], [6.581, 2.676, 22.197], [7.475, 5.364, 22.184], [4.8, 6.26, 22.196], [3.904, 3.57, 22.182], [1.222, 4.466, 22.189], [2.114, 7.152, 22.176], [8.37, 8.047, 22.194], [7.482, 0.895, 24.01], [4.796, 1.784, 24.013], [2.117, 2.679, 23.99], [8.368, 3.577, 24.002], [0.326, 6.258, 23.993], [6.586, 7.153, 24.018], [5.687, 4.47, 24.01], [3.014, 5.366, 24.006], [3.897, 8.042, 24.008], [1.22, 8.938, 24.017]]}, "structure_relaxed_in_r2scan": {"lattice_angstrom": [[8.936, 0.0, 0.0], [0.0, 8.936, 0.0], [-2.808, -2.139, 42.139]], "species": ["Pt", "V", "V", "V", "Pt", "Pt", "V", "Pt", "Pt", "V", "V", "V", "V", "V", "V", "Pt", "Pt", "Pt", "Pt", "Pt", "Te", "Te", "Te", "Te", "Cd", "Cd", "Cd", "Te", "Te", "Te", "Te", "Zn", "Zn", "Zn", "Zn", "Te", "Te", "Te", "Te", "Cd", "Cd", "Cd", "Cd", "Te", "Te", "Te", "Te", "Zn", "Zn", "Zn", "Zn", "Te", "Te", "Te", "Te", "Cd", "Cd", "Cd", "Cd", "Te", "Te", "Te", "Te", "Zn", "Zn", "Zn", "Zn", "Te", "Te", "Te", "Te", "Cd", "Cd", "Cd", "Cd", "Te", "Te", "Te", "Te", "Zn", "Zn", "Te", "Te", "Te", "Te", "Pt", "Pt", "Pt", "Zn", "Pt", "Pt", "V", "V", "V", "V", "Pt", "Pt", "Pt", "Pt", "Pt", "V", "V", "V", "V", "V", "V", "Pt", "V", "Pt", "V", "Pt", "V", "Pt", "V", "Pt", "V", "Pt", "V", "Pt", "V", "Pt", "V", "Pt", "V", "Pt", "V", "Pt", "V", "Pt", "V", "Pt", "V", "Pt", "V", "Pt", "V", "Pt", "V", "Pt", "V", "Pt", "V", "Pt", "V", "Pt"], "cartesian_positions_angstrom": [[4.024, 6.598, -16.34], [3.128, 3.937, -16.299], [4.928, 0.35, -16.304], [6.706, 5.725, -16.306], [0.446, 4.812, -16.347], [5.813, 3.034, -16.328], [1.34, 7.483, -16.298], [2.23, 1.246, -16.317], [7.611, 8.401, -16.337], [8.485, 2.132, -16.293], [3.163, 8.349, -14.735], [4.926, 4.869, -14.718], [6.697, 1.264, -14.671], [1.351, 3.027, -14.677], [8.489, 6.6, -14.662], [7.618, 3.933, -14.548], [4.03, 2.147, -14.528], [5.774, 7.484, -14.525], [0.431, 0.344, -14.518], [2.253, 5.718, -14.519], [2.319, 1.042, -12.764], [7.473, 8.399, -12.733], [0.522, 4.807, -12.733], [5.783, 3.204, -12.758], [3.973, 6.614, -12.469], [6.864, 6.938, -10.107], [2.169, 2.147, -9.967], [4.245, 6.688, -9.529], [8.528, 2.25, -9.35], [4.762, 2.217, -9.342], [0.44, 6.715, -9.264], [-0.004, 0.034, -7.856], [-0.007, 4.46, -7.858], [4.454, 0.071, -7.826], [4.466, 4.39, -7.841], [6.702, 8.936, -6.376], [6.702, 4.468, -6.376], [2.234, 0.0, -6.376], [2.234, 4.468, -6.376], [6.702, 6.702, -4.653], [6.702, 2.234, -4.653], [2.234, 6.702, -4.653], [2.234, 2.234, -4.653], [8.936, 6.702, -2.929], [0.0, 2.234, -2.929], [4.468, 6.702, -2.929], [4.468, 2.234, -2.929], [0.0, 0.0, -1.464], [0.0, 4.468, -1.464], [4.468, 0.0, -1.464], [4.468, 4.468, -1.464], [6.702, 8.936, 0.0], [6.702, 4.468, 0.0], [2.234, 0.0, 0.0], [2.234, 4.468, 0.0], [6.702, 6.702, 1.724], [6.702, 2.234, 1.724], [2.234, 6.702, 1.724], [2.234, 2.234, 1.724], [8.936, 6.702, 3.447], [0.0, 2.234, 3.447], [4.468, 6.702, 3.447], [4.468, 2.234, 3.447], [0.0, 0.0, 4.912], [0.0, 4.468, 4.912], [4.468, 0.0, 4.912], [4.468, 4.468, 4.912], [6.702, 8.936, 6.376], [6.702, 4.468, 6.376], [2.234, 0.0, 6.376], [2.234, 4.468, 6.376], [6.78, 6.694, 8.12], [6.668, 2.234, 8.097], [2.196, 6.696, 8.135], [2.282, 2.238, 8.112], [8.935, 2.61, 9.783], [4.5, 6.759, 9.816], [4.482, 1.897, 9.892], [8.944, 6.638, 9.985], [8.804, 0.172, 10.203], [4.655, 4.335, 10.406], [7.519, 0.694, 13.081], [5.686, 4.43, 13.155], [2.013, 2.778, 13.145], [3.81, 8.065, 13.161], [6.575, 2.546, 14.859], [4.74, 6.249, 14.906], [2.985, 0.948, 14.938], [7.644, 5.452, 14.881], [8.419, 8.028, 14.999], [1.242, 4.514, 14.993], [0.291, 1.723, 14.947], [5.679, 8.917, 14.964], [3.856, 3.59, 14.976], [2.119, 7.154, 15.077], [4.797, 1.786, 16.703], [8.357, 3.508, 16.717], [1.234, 0.03, 16.743], [3.026, 5.368, 16.744], [6.532, 7.181, 16.736], [5.669, 4.434, 16.692], [3.873, 8.044, 16.697], [7.465, 0.889, 16.785], [2.098, 2.691, 16.763], [0.366, 6.278, 16.765], [2.14, 7.163, 18.565], [8.368, 8.036, 18.558], [5.683, 8.913, 18.523], [3.012, 0.907, 18.557], [3.908, 3.569, 18.535], [1.208, 4.474, 18.557], [0.32, 1.814, 18.524], [6.556, 2.686, 18.553], [7.465, 5.346, 18.51], [4.802, 6.225, 18.564], [3.897, 8.04, 20.366], [1.218, 8.938, 20.358], [7.46, 0.892, 20.375], [4.789, 1.778, 20.37], [5.691, 4.472, 20.385], [3.001, 5.358, 20.366], [2.117, 2.681, 20.365], [8.353, 3.583, 20.362], [0.319, 6.252, 20.378], [6.587, 7.14, 20.362], [5.699, 8.938, 22.175], [2.993, 0.888, 22.184], [0.31, 1.785, 22.172], [6.572, 2.678, 22.183], [7.484, 5.367, 22.171], [4.797, 6.256, 22.182], [3.896, 3.572, 22.178], [1.217, 4.463, 22.18], [2.106, 7.144, 22.173], [8.371, 8.047, 22.18], [7.481, 0.896, 23.959], [4.78, 1.778, 23.983], [2.108, 2.677, 23.965], [8.362, 3.576, 23.981], [0.325, 6.254, 23.966], [6.593, 7.147, 23.986], [5.681, 4.467, 23.969], [3.007, 5.364, 23.983], [3.901, 8.039, 23.966], [1.212, 8.933, 23.998]]}}], "notes_on_the_results": {"notes": ["in cell 4 the two interfaces together are rich in the semiconductor's anions, as the search could choose among a face's endings and add atoms; a real contact with fewer to draw on could have another barrier", "the search could add or remove atoms at the chemical potentials given, as if from a reservoir, and the interface energy includes what that gained; had the two crystals been their only source, with pure elements left over or the alloy's proportions shifted, the same cells would give 1.68 J/m², or less if those elements reacted in turn", "along (001) this ordered alloy is a stack of pure planes, and the search tried only three of each face's four endings, so which parent compound's layer meets the contact, and a surplus of up to a plane, may come from that limit or from only a slight preference"]}, "run_times": ["structure search with the learned potential PET-MAD, 4 runs (73 to 189 atoms): 527 to 1,623 s each on 16 vCPUs (AMD EPYC).", "r²SCAN relaxation in our DFT code, 2 runs (179 to 189 atoms): 420 to 430 s each on 60 vCPUs (Intel Xeon).", "r²SCAN single point in our DFT code (179 atoms): 1,535 s on 60 vCPUs (AMD EPYC).", "r²SCAN single point in our DFT code, 2 runs (145 to 189 atoms): 259 to 470 s each on 60 vCPUs (AMD EPYC, Intel Xeon).", "r²SCAN relaxation in our DFT code, 2 runs (73 to 145 atoms): 124 to 231 s each on 16 vCPUs (AMD EPYC, Intel Xeon).", "r²SCAN single point in our DFT code (73 atoms): 170 s on 16 vCPUs (AMD EPYC)."]}